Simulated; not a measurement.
{"material": "amorphous Zr₅₀Bi₄₀Ti₁₀ oxide", "nominal_atomic_percent": {"Bi": 14.29, "O": 64.29, "Ti": 3.57, "Zr": 17.86}, "how_its_cells_were_made": "The learned potential PET-MAD-S 1.6 cooled 6 melts of about 98 atoms (starting temperature 3900 to 4100 K) at 85 to 260 K/ps, with its pressure corrected to DFT's, to 45% of their starting temperature, and then to 300 K in a few ps. VASP, in r²SCAN+rVV10 without spin, then relaxed each glass's atoms and volume at 0 K. Springs kept the hot anions from pairing. So fast a quench leaves more disorder than a real glass has, and the composition may really crystallise or unmix.", "cell": "Number 1 of 6. One cell's values scatter about the glass's.", "atoms_in_the_cell": {"Bi": 14, "O": 65, "Ti": 4, "Zr": 18}, "structure": {"method": "A learned potential's quench, last relaxed in r²SCAN+rVV10 by our DFT code.", "cubic_cell_side_angstrom": 11.278, "positions_angstrom": {"Bi": [[10.43, 7.94, 5.78], [10.95, 8.77, 9.77], [4.92, 5.72, 1.23], [6.87, 8.44, 3.4], [4.19, 9.84, 5.87], [8.48, 4.84, 3.86], [1.49, 4.27, 5.72], [3.22, 8.98, 1.25], [10.44, 7.0, 1.89], [8.21, 3.77, 11.09], [6.15, 11.21, 10.53], [9.19, 0.47, 1.79], [1.04, 3.66, 9.22], [7.71, 9.3, 7.45]], "O": [[5.52, 7.76, 4.87], [4.34, 6.6, 7.53], [3.12, 1.26, 9.85], [10.92, 10.66, 2.31], [3.31, 2.76, 5.83], [8.55, 7.15, 3.37], [5.98, 3.6, 10.68], [7.46, 3.96, 8.66], [1.48, 6.58, 9.6], [0.64, 1.57, 5.06], [9.38, 9.92, 8.84], [3.85, 3.59, 9.28], [7.52, 9.63, 4.96], [8.58, 6.51, 8.55], [2.97, 8.1, 5.85], [8.28, 1.48, 9.44], [0.69, 5.82, 3.05], [6.88, 2.52, 4.07], [9.17, 5.76, 5.72], [3.31, 4.9, 0.18], [5.45, 3.3, 7.41], [5.51, 9.27, 7.59], [9.4, 7.72, 10.91], [8.39, 2.98, 6.41], [10.62, 4.1, 8.0], [4.78, 3.55, 1.78], [1.45, 7.79, 0.97], [10.66, 2.05, 1.72], [7.86, 0.11, 6.94], [0.13, 8.25, 3.79], [0.86, 6.62, 5.74], [0.07, 7.9, 7.81], [7.69, 2.44, 1.37], [1.72, 2.24, 7.72], [2.08, 5.05, 7.6], [3.19, 11.25, 7.47], [0.1, 10.08, 5.73], [2.49, 9.07, 3.35], [6.53, 0.0, 2.95], [4.53, 9.91, 10.27], [4.48, 1.79, 3.74], [1.85, 10.4, 0.01], [5.88, 6.15, 9.54], [10.27, 11.15, 11.16], [10.51, 1.19, 7.23], [0.07, 1.89, 10.14], [1.91, 2.57, 0.77], [5.8, 5.06, 5.36], [0.77, 10.79, 8.67], [3.58, 6.84, 2.48], [10.27, 3.64, 4.19], [6.84, 8.55, 9.75], [4.98, 1.13, 0.58], [9.67, 4.92, 1.98], [7.6, 5.78, 0.22], [5.78, 1.25, 6.12], [3.13, 5.58, 4.95], [2.4, 11.14, 5.09], [1.8, 3.43, 3.42], [2.92, 8.65, 8.64], [9.08, 0.78, 4.22], [3.89, 7.37, 11.03], [1.92, 0.43, 2.5], [5.58, 1.06, 8.86], [0.6, 5.15, 0.5]], "Ti": [[7.88, 7.03, 10.15], [5.6, 4.41, 9.09], [1.98, 6.28, 11.25], [4.63, 6.4, 5.74]], "Zr": [[3.76, 2.8, 11.26], [5.29, 3.09, 5.26], [2.71, 10.57, 9.44], [7.16, 1.92, 7.79], [8.93, 4.84, 7.46], [0.88, 10.22, 3.81], [0.32, 3.9, 2.14], [0.79, 0.79, 0.69], [9.99, 2.06, 5.41], [1.09, 0.33, 6.77], [4.85, 7.96, 9.2], [7.18, 0.41, 4.81], [1.98, 7.06, 7.58], [10.08, 0.62, 9.19], [5.94, 1.92, 2.26], [2.03, 7.11, 3.89], [2.52, 1.66, 3.94], [3.79, 1.99, 7.91]]}}, "density": {"method": "The volume that VASP's r²SCAN+rVV10 gave after the learned potential's quench.", "known_error": "It was 4% from the measured density (root mean square) in 45 oxide glasses and dense films.", "g_per_cm3": 6.71}, "thermal_conductivity": {"method": "Calculated by the harmonic theory of Allen and Feldman, in r²SCAN+rVV10 without spin, by our plane-wave PAW DFT code. That relaxed the cell's atoms again at its volume, to 0.003 eV/Å, and found its force constants by perturbation theory, at 500 eV and Γ. They were interpolated to 4×4×4 wavevectors, with the long-ranged forces of the Born charges. A mode's diffusivity sums its couplings to the others by the heat flux, and we gave that sum's delta function a Gaussian's standard deviation of 0.99 meV, which is four spacings of the lower half of the modes. The modes have Bose–Einstein statistics, and the structure is frozen at every temperature. Anharmonicity, the long free paths of sound waves, any electrons' heat and a film's interfaces are left out.", "known_error": "It usually reads low, and it failed its check on films. For about 55 bulk oxide glasses at room temperature, it gave a median 0.8 of the measured value, and 0.65 to 1.1 for eight in ten. About a quarter of those were measured as diffusivities, which we multiplied by our own heat capacities. For 19 oxide and nitride films the median was 0.8 too, but that range was 0.5 to 1.6, and it predicted the changes between one laboratory's films no better than assuming none. In–Zn and In–Ga–Zn oxides read 0.45 to 0.75, and no oxide of Hf or Zr could be checked. Other temperatures are nearly unchecked, and the cold values can be much lower still, as Si₃N₄'s was at 100 K.", "at_300_k_w_per_m_k": 0.695, "along_x_y_and_z_at_300_k_w_per_m_k": [0.662, 0.678, 0.744], "by_temperature_w_per_m_k": {"100 K": 0.331, "150 K": 0.469, "200 K": 0.571, "250 K": 0.644, "300 K": 0.695, "400 K": 0.757, "500 K": 0.792, "600 K": 0.812}}, "dielectric_response": {"method": "Perturbation theory in r²SCAN+rVV10 by our DFT code, on a shifted 2×2×2 mesh, with the ions' part from the harmonic modes at Γ. One soft mode can dominate that part in a cell.", "known_error": "These weren't themselves checked against measurements. In 356 oxide cells both constants were a median 2% above those of a method in VASP, whose static constant erred by about 25% against measured oxides. That one was 1.6 to 1.8 times too high for five of nine films with much La or Zr, and only 0.4 to 0.6 of the four highest measured constants, those of Nb₂O₅, SrTa₂O₆, LaLuO₃ and a bismuth borate.", "electronic_dielectric_constant": 5.04, "static_dielectric_constant": 27.7, "mean_born_charges_e": {"Bi": 4.21, "O": -2.64, "Ti": 4.49, "Zr": 5.25}}, "notes_on_the_results": {"remarks": ["1 of the 6 melts showed Bragg peaks at first, and ended amorphous only when cooled again, faster."]}, "run_times": ["r²SCAN+rVV10 relaxation, perturbation theory with a field and Allen–Feldman sums in our DFT code (101 atoms): 639 s on 16 vCPUs (AMD EPYC)."]}